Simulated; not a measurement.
{"formula": "Mg5Rh4Ga2", "space_group": "P-1", "property": "relaxed structure and formation energy", "method": {"name": "r²SCAN", "program": "dft", "known_error": "On alloys and other crystals with few anions or none in our tests, it missed measured formation enthalpies by 0.05 eV per atom and volumes by 1.5% on average. Its competing phases and elements may have used any of our builds. Put on one zero, their energies agreed within 0.13 meV per atom in nine of ten, but about one magnetic run in fifty ended in another state."}, "notes": ["A learned potential took the relaxation's first steps, and DFT finished it. No distortion of lower symmetry was looked for, except any that an order of spins or orbitals brings, so the crystal may be unstable against one.", "The hull is built from a list of measured and predicted phases of these elements, in the same method. Most of those were relaxed by a learned potential and then loosely by DFT, which in a few left the potential's cell as it was.", "In our tests the cohesive energies of 22 transition metals missed by 0.4 eV per atom on average, and a compound carries its elements' errors in proportion.", "The states at the Fermi level are averaged over about 0.1 eV.", "A label such as Mg1 counts that element's sites, in the structure's order.", "The formation energy is relative to hcp Mg, fcc Rh and α-Ga.", "Our list of phases has no other structure of this formula, so none was compared."], "values": {"formation_energy_eV_per_atom": -0.546, "energy_above_hull_meV_per_atom": 38, "cohesive_energy_eV_per_atom": 3.82, "band_gap_eV": 0.0, "states_at_fermi_level_per_eV_per_atom": 0.25, "unenhanced_sommerfeld_coefficient_mJ_per_K2_per_mol_of_atoms": 0.58, "density_g_per_cm3": 6.31, "volume_Å3_per_atom": 16.08, "magnetic_order": "none", "dimensions_of_bonding": 3, "is_polar": false, "nearest_neighbours_Å": {"Rh–Ga": 2.48, "Mg–Rh": 2.62}, "neighbours": {"Mg1": "4 Rh (2 at 2.62 and 2 at 3.10 Å) and 6 Mg (2 at 2.90, 2 at 3.00 and 2 at 3.09 Å)", "Mg2": "6 Rh at 2.68 to 2.90 Å, 1 Ga at 2.80 Å and 5 Mg at 2.82 to 3.07 Å", "Mg3": "4 Rh (1 at 2.66, 2 at 2.82 and 1 at 2.84 Å), 2 Ga at 2.88 and 2.96 Å and 6 Mg at 3.00 to 3.09 Å", "Rh1": "2 Ga at 2.48 and 2.53 Å, 7 Mg at 2.66 to 2.85 Å and 2 Rh at 3.00 Å", "Rh2": "4 Ga at 2.53 to 2.62 Å, 5 Mg at 2.62 to 3.10 Å and 3 Rh (2 at 3.00 and 1 at 3.11 Å)", "Ga": "6 Rh at 2.48 to 2.62 Å, 1 Ga at 2.76 Å and 3 Mg (1 at 2.80, 1 at 2.88 and 1 at 2.96 Å)"}, "lowest_mixture_of_other_formulas": [{"formula": "Mg3Rh2Ga", "space_group": "Fd-3m", "share_of_atoms": 0.818, "formation_energy_eV_per_atom": -0.551, "structure_is_by_analogy": true}, {"formula": "MgRh2Ga", "space_group": "Fm-3m", "share_of_atoms": 0.182, "formation_energy_eV_per_atom": -0.731, "structure_is_from": "the Materials Project"}], "energy_above_that_mixture_meV_per_atom": 38}, "structure": {"cell": {"a": 3.005, "b": 7.943, "c": 8.465, "alpha": 62.69, "beta": 80.84, "gamma": 83.02}, "sites": [["Mg", "1a", 0, 0, 0], ["Mg", "2i", 0.0613, 0.0445, 0.3167], ["Mg", "2i", 0.2804, 0.6477, 0.3374], ["Rh", "2i", 0.3988, 0.2548, 0.4428], ["Rh", "2i", 0.4507, 0.7075, 0.9765], ["Ga", "2i", 0.0578, 0.5604, 0.8174]], "relaxed_in": "r²SCAN", "before_relaxation": {"source": "a calculated one from the Alexandria database", "space_group": "P-1", "cell": {"a": 3.027, "b": 8.028, "c": 8.533, "alpha": 62.67, "beta": 80.65, "gamma": 82.59}, "sites": [["Mg", "1a", 0, 0, 0], ["Mg", "2i", 0.0659, 0.0447, 0.3161], ["Mg", "2i", 0.2776, 0.648, 0.3373], ["Rh", "2i", 0.3973, 0.2532, 0.4455], ["Rh", "2i", 0.4469, 0.7082, 0.9766], ["Ga", "2i", 0.0594, 0.5607, 0.8162]]}}, "notes_on_the_results": {"notes": ["The relaxed crystal is itself among the listed phases, one from Alexandria.", "No lower state came from starting with parallel spins."]}, "run_times": {"relaxation_and_ground_state": ["The learned potential PET-MAD, first guess at the structure, which DFT may not use (11 atoms): 13 s on 4 vCPUs (AMD EPYC).", "r²SCAN single point (11 atoms, 60 k-points, spin-polarised): 19 s on 4 vCPUs (AMD EPYC).", "r²SCAN single point, 4 runs (11 atoms): from 6 s (192 k-points, light settings) to 22 s (504 k-points) on 16 vCPUs (AMD EPYC), summing to 53 s.", "r²SCAN relaxation, 2 runs (11 atoms): 21 s (270 k-points, 6 steps) and 23 s (504 k-points, 4 steps) on 16 vCPUs (AMD EPYC).", "r²SCAN single point with band energies (11 atoms, 280 k-points, bands at 650 k-points): 22 s on 16 vCPUs (AMD EPYC).", "Together these used 34 vCPU-minutes."]}}